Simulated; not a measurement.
{"formula": "Y2HfAu6", "space_group": "C2/m", "property": "orbital make-up of the electronic states", "method": {"name": "r²SCAN, with Löwdin's projections of the states", "program": "our DFT code", "known_error": "In our tests on 61 crystals, our DFT code and VASP agreed within 0.05 eV on a centre and 1 point on a share nine times in ten, but another choice of orbitals often changes a share by 10 to 60% of itself, and typically moves a centre by 0.1 eV, or by 0.3 for an early metal's d and 0.7 for a metal's p."}, "notes": ["Our DFT code projects the states on free atoms' orbitals, made orthogonal by Löwdin's method, and our own script averages over energy, so counts and shares are approximate.", "A shell's centre is the mean energy of the middle 80% of its filled states, over all its element's atoms, and its marks are the means around their 10% and 90% points. Its count includes its share of the bonds, so a formally empty shell has one too.", "Energies are from the Fermi level, and states are counted down to −12 eV, or −17 for Y 4d and Hf 5d. A shell may have gaps between its marks, so its centre is a mean and needn't be a level. Weight in a distant band can pull a mark far out, and the centre too.", "Densities of states are of both spins, and are converged to about 5%, except beside narrow peaks and in dips. Those at the Fermi level are averaged over about 0.1 eV, so beside a steep edge they take in its tail.", "The rest of the states lies in shells that aren't named, such as most elements' outer s, or in no orbital, as between the atoms. Most metals' empty p shells aren't projected on, so their neighbours' counts and shares take in part of that weight.", "The d shell of Y is wide enough to take in part of the neighbours' states, so its weight in the filled states and at the Fermi level can be too high.", "These states are calculated without spin–orbit coupling, which would split Au 5d and Hf 5d."], "structure": {"cell": {"a": 5.148, "b": 16.05, "c": 5.12, "beta": 120.22}, "sites": [["Y", "4g", 0, 0.3337, 0], ["Hf", "2c", 0, 0, 0.5], ["Au", "4i", 0.3389, 0, 0.1686], ["Au", "8j", 0.1617, 0.1583, 0.335]], "relaxed_in": "r²SCAN", "starting_structure": "a calculated one from the Alexandria database"}, "values": {"filled_shells": {"Y 4d": {"electrons_per_atom": 2.3, "centre_eV": -2.98, "lower_mark_eV": -6.3, "upper_mark_eV": -0.3}, "Hf 5d": {"electrons_per_atom": 3.0, "centre_eV": -3.11, "lower_mark_eV": -6.4, "upper_mark_eV": -0.4}, "Au 5d": {"electrons_per_atom": 9.6, "centre_eV": -4.97, "lower_mark_eV": -6.2, "upper_mark_eV": -3.6}}, "states_at_the_fermi_level_per_eV_per_atom": 0.37, "mean_states_per_eV_per_atom_in_ranges_from_the_fermi_level": {"−1.5 to 0 eV": 0.38, "−0.3 to 0 eV": 0.42, "0 to 0.3 eV": 0.4, "0 to 1.5 eV": 0.49}, "shares_at_the_fermi_level_percent": {"Y 4d": 34, "Hf 5d": 22, "Au 5d": 9, "the rest": 36}, "states_at_the_fermi_level_per_eV_per_atom_of_its_element": {"Y 4d": 0.57, "Hf 5d": 0.72, "Au 5d": 0.049}}, "ground_state": {"method": "r²SCAN", "program": "our DFT code", "energy_above_hull_meV_per_atom": 88, "magnetic_order": "none"}, "notes_on_the_results": {"notes": ["Within 1.5 eV of the Fermi level the density of states, per eV and atom and averaged over about 0.1 eV, is highest (0.70) at +1.10 eV. Within 1.5 eV of the Fermi level it is lowest (0.23) at −1.05 eV."]}, "run_times": {"this_property": ["Our DFT code, r²SCAN single point with density of states (9 atoms, 8×8×8 k-mesh, 15×15×15 k-mesh for the density of states): 81 s on 16 vCPUs (AMD EPYC)."]}}